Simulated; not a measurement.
{"formula": "La2OSeF2", "space_group": "R-3m", "property": "point defect", "of": {"defect": "La vacancy", "site": ["La", "6c", 0, 0, 0.1332]}, "method": {"name": "HSE06 supercell at one k-point, with the atoms held where r²SCAN left them after a search in PBEsol, and corrected for its size", "program": "VASP 6.6.1, with our DFT code for the band gap and the permittivities, and pydefect 0.10.1 for the correction", "known_error": "This sort of defect wasn't checked systematically, but donors' levels deeper than 0.1 eV were 0.3 eV from measured ones on average, and anion vacancies' 0.5 eV; it binds localised holes less deeply than our study in r²SCAN, by up to 2 eV in the widest gaps."}, "notes": ["VASP then ran HSE06 on six of the defect's structures and on the perfect cell, with the atoms held. Those are the states that were stable in r²SCAN or might become so, and the hybrid hasn't tested any other charge. The valence-band top is the perfect cell's highest level, moved by r²SCAN's step from its k-point to the true top, and the gap of 3.8 eV is HSE06's by our DFT code.", "Only the nearest neighbours are listed, so longer bonds may be left out.", "The remaining notes are on the crystal's structure and ground state.", "The gap in r²SCAN is typically 20 to 30% too narrow, by our tests."], "caution": "Some of these results are doubtful; see the notes after them.", "values": {"host_band_gap_eV": 3.76, "stable_charges": [1, -3], "further_charges_may_be_stable": true, "transition_levels": [{"charges": "+1/-3", "above_valence_band_eV": 1.09, "below_conduction_band_eV": 2.67}]}, "structure": {"cell": {"a": 4.154, "c": 44.643}, "sites": [["La", "6c", 0, 0, 0.1332], ["La", "6c", 0, 0, 0.2934], ["O", "6c", 0, 0, 0.1862], ["Se", "6c", 0, 0, 0.4207], ["F", "6c", 0, 0, 0.0358], ["F", "6c", 0, 0, 0.348]], "relaxed_in": "r²SCAN", "starting_structure": "a calculated one from the Open Quantum Materials Database"}, "ground_state": {"method": "r²SCAN", "program": "our DFT code", "energy_above_hull_meV_per_atom": 16, "magnetic_order": "none"}, "notes_on_the_results": {"notes": ["Charges from +1 to −3 were calculated, in a supercell of 84 atoms whose images lie 11.0 Å apart. There, at one mean-value k-point, away from Γ, VASP relaxed 28 defect structures with PBEsol, and then, with r²SCAN, the best at each charge that the defect held. A relaxation stops, often at its first step in the second functional, once it is predicted to gain under 4 meV more in the first or 8 meV in the second, and that gain is counted. One that runs out of steps may have up to 50 meV left. The size correction (after Kumagai and Oba) uses a static permittivity of 15.7 to 15.9 by axis. Of two sites it is on the one that is lowest at a charge of −3, by 0.01 eV in PBEsol. Its other charges were started only there, and on another site its levels may differ.", "As the Fermi level rises through the gap, the defect's charge goes from +1 to −3. (+1/−3) lies 1.09 eV above the valence-band top and 2.67 eV below the conduction-band bottom. It takes more than one electron at once (negative U), and there the charge 0 lies 0.45 eV higher, −1 lies 0.08 eV higher and −2 lies 0.39 eV higher.", "Counting from the valence-band top, the study from r²SCAN's energies, in the same gap, has (+1/−2) at 0.90 eV; (−2/−3) at 1.17 eV. That study's energy at a charge of −2 isn't plain r²SCAN's, whose self-interaction tends to spread a carrier. The trapped hole's energy is taken from its orbital, as calculated in the same structure without that carrier.", "At a charge of −3, its 4 nearest O (at first 2.37 to 2.48 Å away) move by 0.2 to 0.5 Å outwards. At a charge of +1, one Se atom nearby moves 2.4 Å towards the site, and then has 2 Se at 2.39 Å.", "With self-interaction taken out, the study in r²SCAN traps a hole 1.17 eV from the valence-band top, at a charge of −2. Methods can differ by half an eV or more on such a carrier, even on one structure.", "At a charge of +1 at least one starting structure didn't settle, or rearranged the whole cell, and is left out. At a charge of −1 or above, the vacancy's holes can bond the anions around it in many ways. So further starting structures brought those anions together, or moved one towards the empty site. The most promising new structures, if any, were also relaxed in r²SCAN, and count where it finds them clearly lower. A still lower one isn't ruled out. Much of the conduction-band bottom lies on La, whose 4f levels r²SCAN misplaces, so the defect's levels are less sure than usual.", "HSE06 often makes so wide a gap too narrow, by a few tenths of an eV or, in the widest, by over 2 eV, so levels may lie further from one edge or both than is given, and one just inside the true gap may be missed.", "The remaining notes are on the crystal's structure and ground state.", "The crystal lies 16 meV per atom above another structure of this formula, one from OQMD in space group P6_3/m."]}, "run_times": {"this_property": ["Our DFT code, r²SCAN single point (12 atoms, 49 k-points): 5 s on 4 vCPUs (AMD EPYC).", "Our DFT code, HSE06 single point with band energies (12 atoms, 25 k-points, bands at 3 k-points): 45 s on 16 vCPUs (AMD EPYC).", "Our DFT code, r²SCAN single point with band energies (12 atoms, 100 k-points, bands at 4 k-points): 11 s on 4 vCPUs (AMD EPYC).", "Our DFT code, r²SCAN DFPT Γ-point phonons, permittivity and Born charges with their ground state (12 atoms, 49 k-points, further k-points of its own for the field's response): 29 s on 16 vCPUs (AMD EPYC).", "pydefect, finite-size charge corrections, 40 runs: 2 to 7 s each on 4 vCPUs, summing to 98 s.", "Its runs, timed or not, include those on the perfect crystal, and the semilocal search for the defect's structures."]}}